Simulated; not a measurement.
{"formula": "Au2SnSb", "space_group": "P4/mmm", "property": "orbital make-up of the electronic states", "method": {"name": "r²SCAN, with Löwdin's projections of the states", "program": "our DFT code", "known_error": "In our tests on 61 crystals, our DFT code and VASP agreed within 0.05 eV on a centre and 1 point on a share nine times in ten, but another choice of orbitals often changes a share by 10 to 60% of itself, and typically moves a centre by 0.1 eV, or by 0.3 for an early metal's d and 0.7 for a metal's p."}, "notes": ["Our DFT code projects the states on free atoms' orbitals, made orthogonal by Löwdin's method, and our own script averages over energy, so counts and shares are approximate.", "A shell's centre is the mean energy of the middle 80% of its filled states, over all its element's atoms, and its marks are the means around their 10% and 90% points. Its count includes its share of the bonds, so a formally empty shell has one too.", "Energies are from the Fermi level, and states are counted down to −12 eV, or −17 for Sn 5s, Sn 5p, Sb 5s and Sb 5p. A shell may have gaps between its marks, so its centre is a mean and needn't be a level. Weight in a distant band can pull a mark far out, and the centre too.", "Densities of states are of both spins, and are converged to about 5%, except beside narrow peaks and in dips. Those at the Fermi level are averaged over about 0.1 eV, so beside a steep edge they take in its tail.", "The rest of the states lies in shells that aren't named, such as most elements' outer s, or in no orbital, as between the atoms. Most metals' empty p shells aren't projected on, so their neighbours' counts and shares take in part of that weight.", "These states are calculated without spin–orbit coupling, which would split Au 5d, Sb 5p and Sn 5p."], "structure": {"cell": {"a": 4.025, "c": 5.704}, "sites": [["Au", "1a", 0, 0, 0], ["Au", "1d", 0.5, 0.5, 0.5], ["Sn", "1b", 0, 0, 0.5], ["Sb", "1c", 0.5, 0.5, 0]], "relaxed_in": "r²SCAN", "starting_structure": "a calculated one from the Alexandria database"}, "values": {"filled_shells": {"Au 5d": {"electrons_per_atom": 9.6, "centre_eV": -4.88, "lower_mark_eV": -5.9, "upper_mark_eV": -3.6}, "Sn 5s": {"electrons_per_atom": 1.8, "centre_eV": -7.04, "lower_mark_eV": -9.2, "upper_mark_eV": -1.7}, "Sn 5p": {"electrons_per_atom": 2.5, "centre_eV": -3.46, "lower_mark_eV": -6.8, "upper_mark_eV": -0.4}, "Sb 5s": {"electrons_per_atom": 1.8, "centre_eV": -9.25, "lower_mark_eV": -11.1, "upper_mark_eV": -2.6}, "Sb 5p": {"electrons_per_atom": 3.4, "centre_eV": -3.45, "lower_mark_eV": -6.5, "upper_mark_eV": -0.5}}, "states_at_the_fermi_level_per_eV_per_atom": 0.44, "mean_states_per_eV_per_atom_in_ranges_from_the_fermi_level": {"−1.5 to 0 eV": 0.43, "−0.3 to 0 eV": 0.46, "0 to 0.3 eV": 0.43, "0 to 1.5 eV": 0.43}, "shares_at_the_fermi_level_percent": {"Sn 5p": 36, "Sb 5p": 34, "Au 5d": 12, "Sn 5s": 3, "Sb 5s": 3, "the rest": 12}, "states_at_the_fermi_level_per_eV_per_atom_of_its_element": {"Au 5d": 0.11, "Sn 5s": 0.061, "Sn 5p": 0.62, "Sb 5s": 0.044, "Sb 5p": 0.59}}, "ground_state": {"method": "r²SCAN", "program": "our DFT code", "energy_above_hull_meV_per_atom": 30, "magnetic_order": "none"}, "notes_on_the_results": {"notes": ["Within 1.5 eV of the Fermi level the density of states, per eV and atom and averaged over about 0.1 eV, is highest (0.47) at −0.20 eV. Within 1.5 eV of the Fermi level it is lowest (0.40) at −1.35 eV.", "The remaining notes are on the crystal's structure and ground state.", "The crystal's relaxation began in space group Pmc2_1 with 8 atoms in the primitive cell, and ended within 0.03 Å of the higher symmetry of space group P4/mmm."]}, "run_times": {"this_property": ["Our DFT code, r²SCAN single point with density of states (4 atoms, 486 k-points, 3,072-point k-mesh for the density of states): 31 s on 4 vCPUs (AMD EPYC)."]}}